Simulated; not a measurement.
{"material": "amorphous B₅₆Al₁₈Mg₁₈Si₈ oxide", "family": "silicate glasses and oxynitrides", "design": {"base": "B", "second": "Al", "second_percent": 18, "third": "Si", "third_percent": 8, "fourth": "Mg", "fourth_percent": 18, "nitrogen": 0}, "nominal_atomic_percent": {"Al": 7.35, "B": 22.86, "Mg": 7.35, "O": 59.18, "Si": 3.27}, "method": "One cell of this glass, which learned potentials quenched from the melt and DFT then relaxed. One cell's values scatter about the glass's. Springs kept the hot anions from pairing. So fast a quench leaves more disorder than a real glass has, and the composition may really crystallise or unmix. VASP then calculated the cells in r²SCAN+rVV10 at one k-point, without spin. A learned potential proposes how the ions follow a strain or a field, and directions in which it slides are pinned. That can leave one cell's modulus a fifth too high. The moduli are Voigt's averages, an upper bound. Neighbours are counted within 1.32 times the cation's usual distance to its three nearest anions, and their means are over the cations. The mean bond length averages each kind of bond's median. The formation energy is from the elements' crystals and molecules, with no correction. The electrons' responses are plain r²SCAN's. The spectrum is of independent electrons on a finer mesh, with the empty bands raised by HSE06's shift. Tauc's line is fitted where α is 30,000 to 200,000 per cm, and no gap is given where it ends well below the cells' lowest transitions. The index is at 633 nm, from ε∞ in a finite field, with that spectrum's dispersion.", "check_against_measurements": {"summary": "Against measurements on dense films and bulk glasses of oxides and oxynitrides, this method's mean error, and its root-mean-square error in a change, were: density 1% low and 5% (45 cases); Young's modulus 18% low and 21% (29 cases); index 1% high and 3% (34 cases); dielectric constant κ 3% low and 37% (76 cases); Tauc gap 13% low and 23% (31 cases, and 1 with no value). Over amorphous materials of all sorts, they were 1% high and 2% for 50 bond lengths, and 1% high and 13% for 53 coordination numbers. No formation energy or thermal conductivity was compared.", "properties": {"density": {"bar": "met", "least_change_taken_as_resolved": "12%"}, "Young's modulus": {"bar": "missed, with an error in a change of 21% (23% among films), against a bar of 11% and 64% for predicting no change", "least_change_taken_as_resolved": "26%"}, "refractive index": {"bar": "missed, with an error in a change of 4.1% among films, against a bar of 3.5% and 19% for predicting no change", "least_change_taken_as_resolved": "7%"}, "dielectric constant κ": {"bar": "missed, with an error in a change of 37% (45% among films), against a bar of 15% and 90% for predicting no change", "least_change_taken_as_resolved": "57%"}, "Tauc gap": {"bar": "missed, with an error in a change of 23%, against a bar of 9% and 39% for predicting no change", "least_change_taken_as_resolved": "26%"}, "mean bond length": {"bar": "missed, with an error in a change of 2.7% among films, against a bar of 2% and 22% for predicting no change", "least_change_taken_as_resolved": "4%"}, "mean coordination number": {"bar": "missed, with an error in a change of 13% (15% among films), against a bar of 10% and 69% for predicting no change", "least_change_taken_as_resolved": "17%"}}}, "atoms_in_the_cell": {"Al": 7, "B": 23, "Mg": 8, "O": 59, "Si": 3}, "density_g_per_cm3": 2.47, "youngs_modulus_gpa": 83.304, "mean_coordination": 3.829, "mean_bond_length_angstrom": 1.656, "formation_energy_ev_per_atom": -2.763, "static_dielectric_constant": 5.848, "refractive_index": 1.563, "tauc_gap_ev": 6.782, "bulk_modulus_gpa": 49.73, "shear_modulus_gpa": 34.118, "electronic_dielectric_constant": 2.412, "hse06_gap_between_levels_at_gamma_ev": 6.22, "failures": [], "structure_from_the_learned_potential": {"cubic_cell_side_angstrom": 10.373, "positions_angstrom": {"Al": [[6.941, 1.492, 6.79], [1.444, 2.591, 0.946], [2.03, 0.404, 8.303], [4.995, 6.344, 7.061], [4.438, 1.947, 9.75], [7.108, 10.318, 9.443], [2.562, 7.13, 9.358]], "B": [[0.454, 5.428, 5.394], [8.609, 8.286, 0.571], [4.679, 0.716, 5.254], [6.183, 1.546, 0.955], [9.874, 3.924, 9.593], [5.122, 4.158, 8.123], [2.008, 2.143, 3.755], [4.085, 9.573, 9.533], [9.22, 1.89, 0.309], [5.178, 7.705, 2.734], [3.899, 7.744, 4.782], [9.692, 7.138, 2.331], [2.746, 9.414, 6.076], [5.944, 8.318, 0.457], [0.211, 5.211, 1.312], [10.027, 10.094, 10.027], [2.664, 5.138, 1.175], [9.689, 4.173, 3.471], [6.015, 5.833, 10.012], [7.536, 6.928, 8.401], [8.85, 3.41, 7.418], [8.766, 2.582, 5.169], [1.871, 3.0, 8.891]], "Mg": [[4.281, 2.188, 2.895], [1.316, 2.842, 5.978], [4.779, 3.48, 5.247], [7.529, 8.702, 6.642], [6.674, 10.166, 3.217], [10.292, 7.842, 7.07], [9.643, 1.284, 3.13], [8.161, 4.979, 0.657]], "O": [[5.544, 6.403, 2.796], [7.425, 8.782, 0.062], [7.393, 6.027, 9.464], [3.732, 4.619, 1.825], [9.491, 4.531, 2.179], [2.305, 1.995, 2.411], [9.532, 3.161, 6.181], [8.907, 0.653, 10.006], [4.947, 0.618, 3.935], [8.902, 3.096, 3.879], [9.557, 7.602, 3.57], [5.37, 1.69, 5.995], [6.43, 7.21, 7.572], [2.74, 8.265, 5.358], [5.376, 9.409, 9.959], [8.732, 3.094, 10.275], [4.18, 8.185, 3.515], [5.476, 3.8, 3.4], [5.21, 5.216, 9.004], [5.783, 8.624, 1.873], [7.638, 2.882, 7.606], [10.064, 6.321, 5.897], [3.094, 8.704, 9.62], [1.459, 4.404, 1.419], [4.87, 2.906, 8.405], [1.106, 6.739, 8.326], [0.311, 4.668, 4.234], [8.61, 7.676, 8.126], [2.989, 2.697, 4.581], [3.369, 6.496, 7.796], [1.804, 2.074, 7.758], [5.488, 7.073, 0.069], [3.756, 0.423, 8.979], [3.747, 10.366, 5.974], [0.621, 3.019, 9.682], [9.558, 4.202, 8.243], [10.027, 5.143, 10.362], [0.804, 0.049, 9.484], [7.971, 1.537, 5.325], [2.269, 4.295, 8.481], [6.344, 1.427, 9.94], [1.791, 9.586, 7.04], [0.835, 1.763, 4.31], [7.091, 10.356, 7.695], [6.22, 4.854, 0.869], [4.863, 1.952, 1.119], [4.677, 6.896, 5.447], [1.65, 4.971, 6.095], [9.792, 8.885, 0.243], [0.416, 6.496, 1.875], [8.574, 7.229, 1.43], [9.384, 9.048, 5.81], [2.723, 2.483, 10.029], [7.061, 1.218, 1.874], [7.157, 8.734, 4.646], [10.187, 1.774, 1.307], [8.791, 10.013, 3.226], [5.15, 4.59, 6.789], [2.687, 6.184, 0.383]], "Si": [[8.771, 8.843, 4.337], [1.989, 5.575, 7.582], [5.285, 4.916, 2.246]]}}, "structure_relaxed_by_dft": {"cubic_cell_side_angstrom": 10.373, "positions_angstrom": {"Al": [[6.936, 1.496, 6.795], [1.444, 2.591, 0.944], [2.031, 0.406, 8.313], [4.999, 6.345, 7.068], [4.445, 1.949, 9.76], [7.114, 10.315, 9.441], [2.56, 7.131, 9.354]], "B": [[0.434, 5.425, 5.397], [8.616, 8.288, 0.582], [4.683, 0.701, 5.251], [6.203, 1.557, 0.956], [9.883, 3.94, 9.578], [5.121, 4.158, 8.121], [2.002, 2.133, 3.75], [4.087, 9.574, 9.541], [9.205, 1.894, 0.303], [5.191, 7.702, 2.737], [3.889, 7.739, 4.781], [9.694, 7.138, 2.348], [2.742, 9.4, 6.079], [5.958, 8.322, 0.464], [0.207, 5.218, 1.31], [10.031, 10.101, 10.035], [2.657, 5.142, 1.176], [9.674, 4.178, 3.464], [6.019, 5.837, 10.011], [7.548, 6.936, 8.41], [8.853, 3.417, 7.408], [8.774, 2.568, 5.172], [1.882, 3.005, 8.89]], "Mg": [[4.273, 2.182, 2.895], [1.325, 2.831, 5.975], [4.78, 3.475, 5.241], [7.529, 8.701, 6.642], [6.685, 10.174, 3.215], [10.285, 7.832, 7.075], [9.635, 1.282, 3.11], [8.155, 4.949, 0.64]], "O": [[5.56, 6.399, 2.797], [7.43, 8.779, 0.062], [7.401, 6.03, 9.473], [3.73, 4.633, 1.833], [9.471, 4.541, 2.172], [2.307, 1.995, 2.405], [9.551, 3.14, 6.183], [8.902, 0.652, 9.994], [4.952, 0.617, 3.928], [8.891, 3.095, 3.88], [9.552, 7.594, 3.59], [5.37, 1.684, 5.994], [6.444, 7.207, 7.567], [2.721, 8.253, 5.354], [5.383, 9.412, 9.962], [8.721, 3.096, 10.262], [4.174, 8.174, 3.508], [5.473, 3.791, 3.399], [5.219, 5.236, 8.982], [5.805, 8.627, 1.883], [7.628, 2.905, 7.583], [10.039, 6.309, 5.918], [3.097, 8.701, 9.624], [1.451, 4.401, 1.423], [4.88, 2.908, 8.421], [1.103, 6.738, 8.326], [0.29, 4.682, 4.229], [8.618, 7.698, 8.146], [2.992, 2.674, 4.588], [3.366, 6.506, 7.789], [1.808, 2.072, 7.755], [5.492, 7.076, 0.076], [3.755, 0.429, 8.993], [3.763, 10.336, 5.972], [0.628, 3.037, 9.676], [9.558, 4.218, 8.232], [10.024, 5.156, 10.357], [0.807, 0.067, 9.496], [7.976, 1.523, 5.334], [2.293, 4.296, 8.474], [6.348, 1.423, 9.938], [1.794, 9.589, 7.048], [0.818, 1.773, 4.301], [7.092, 10.357, 7.692], [6.214, 4.843, 0.862], [4.88, 1.963, 1.127], [4.681, 6.913, 5.46], [1.632, 4.961, 6.098], [9.8, 8.894, 0.264], [0.419, 6.497, 1.887], [8.575, 7.239, 1.446], [9.38, 9.045, 5.819], [2.73, 2.488, 10.034], [7.094, 1.229, 1.869], [7.148, 8.746, 4.647], [10.182, 1.78, 1.295], [8.793, 10.005, 3.219], [5.128, 4.588, 6.779], [2.673, 6.182, 0.376]], "Si": [[8.769, 8.842, 4.342], [1.987, 5.573, 7.579], [5.288, 4.913, 2.246]]}}, "run_times": ["melt and quench on the learned potential PET-MAD-S 1.6, 6 runs (98 to 101 atoms): 3,322 to 4,966 s each on 4 vCPUs (AMD EPYC, Intel Xeon).", "r²SCAN+rVV10 relaxation in VASP, 6 runs (98 to 101 atoms): 167 to 423 s each on 16 vCPUs (AMD EPYC, Intel Xeon).", "r²SCAN response to a field in VASP, 4 runs (98 to 101 atoms): 586 to 1,064 s each on 16 vCPUs (AMD EPYC, Intel Xeon).", "r²SCAN+rVV10 force constants in VASP, 4 runs (98 to 101 atoms): 297 to 602 s each on 16 vCPUs (AMD EPYC, Intel Xeon).", "r²SCAN+rVV10 elastic constants in VASP, 6 runs (98 to 101 atoms): 520 to 1,074 s each on 16 vCPUs (AMD EPYC, Intel Xeon).", "HSE06 levels in VASP, 4 runs (98 to 101 atoms): 86 to 131 s each on 16 vCPUs (AMD EPYC).", "r²SCAN optical spectrum in VASP, 4 runs (98 to 101 atoms): 293 to 522 s each on 16 vCPUs (AMD EPYC, Intel Xeon).", "r²SCAN response to a field in VASP (again, by damped steps, as the Born charges had missed their sum rule) (98 atoms): 978 s on 16 vCPUs (Intel Xeon)."]}